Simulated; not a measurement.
{"series": "Y on In in In₂O₃", "what_changes": "the dopant's concentration, and with it the shape of its ordered array", "about": "These values are gathered from the members' own records, and the series may have further members that aren't given here. A pair of members is compared in the methods that have both. The methods disagree on it if two put it in opposite orders, each by more than any stated margin, and it's otherwise too close to tell if one is within that margin. Signs are counted likewise. A percentage is null where the mean size is within the margin. Agreement between methods doesn't show that they're right.", "quantities": [{"quantity": "free electrons for each dopant, with holes negative", "methods_and_checks": ["Plane-wave PAW calculations in VASP 6.6.1 (our patched build) of ordered supercells with the undoped lattice, on r²SCAN's structures (with rVV10 in a layered host), with no spin–orbit coupling. Our own script unfolds their bands onto the host's."], "members": [{"member": "1.56% of the In sites (4.8×10²⁰ cm⁻³)", "note": "It takes the site In 24d, beside 6 O. Another site or form lies close, and the other methods might prefer it. ", "r²SCAN": 0.0, "TASK": 0.0, "LAK": 0.0}, {"member": "3.12% of the In sites (9.5×10²⁰ cm⁻³)", "note": "It takes the site In 24d, beside 6 O. Another site or form lies close, and the other methods might prefer it. ", "HSE06": 0.0, "r²SCAN": 0.0, "TASK": 0.0, "LAK": 0.0}, {"member": "6.25% of the In sites (1.9×10²¹ cm⁻³)", "note": "It takes the site In 24d, beside 6 O. Another site or form lies close, and the other methods might prefer it. ", "HSE06": 0.0, "r²SCAN": 0.0, "TASK": 0.0, "LAK": 0.0}], "agreement": {"margin": 0.15, "all methods": {"on_each_member's_sign": {"agree": 0, "disagree": 0, "too_close_to_tell": 3}, "on_each_pair's_order": {"agree": 0, "disagree": 0, "too_close_to_tell": 3}}, "TASK against r²SCAN": {"on_each_member's_sign": {"agree": 0, "disagree": 0, "too_close_to_tell": 3}, "on_each_pair's_order": {"agree": 0, "disagree": 0, "too_close_to_tell": 3}, "mean_difference": 0.0, "mean_absolute_difference_as_percent_of_the_mean_size": null, "mean_absolute_difference_in_changes_between_members_as_percent_of_their_mean_size": null}, "LAK against r²SCAN": {"on_each_member's_sign": {"agree": 0, "disagree": 0, "too_close_to_tell": 3}, "on_each_pair's_order": {"agree": 0, "disagree": 0, "too_close_to_tell": 3}, "mean_difference": 0.0, "mean_absolute_difference_as_percent_of_the_mean_size": null, "mean_absolute_difference_in_changes_between_members_as_percent_of_their_mean_size": null}, "HSE06 against r²SCAN": {"on_each_member's_sign": {"agree": 0, "disagree": 0, "too_close_to_tell": 2}, "on_each_pair's_order": {"agree": 0, "disagree": 0, "too_close_to_tell": 1}, "mean_difference": 0.0, "mean_absolute_difference_as_percent_of_the_mean_size": null, "mean_absolute_difference_in_changes_between_members_as_percent_of_their_mean_size": null}}}, {"quantity": "the gap between the cell's own filled and empty bands, at the undoped lattice, in eV", "methods_and_checks": ["Plane-wave PAW calculations in VASP 6.6.1 (our patched build) of ordered supercells with the undoped lattice, on r²SCAN's structures (with rVV10 in a layered host), with no spin–orbit coupling. Our own script unfolds their bands onto the host's. It's over the k-points that were run, and counts the dopant's own bands. It's negative where they overlap, and isn't given where the carriers are clearly free or a band is partly filled. "], "members": [{"member": "1.56% of the In sites (4.8×10²⁰ cm⁻³)", "note": "It takes the site In 24d, beside 6 O. Another site or form lies close, and the other methods might prefer it. ", "r²SCAN": 1.7, "TASK": 2.719, "LAK": 1.969}, {"member": "3.12% of the In sites (9.5×10²⁰ cm⁻³)", "note": "It takes the site In 24d, beside 6 O. Another site or form lies close, and the other methods might prefer it. ", "HSE06": 2.687, "r²SCAN": 1.75, "TASK": 2.775, "LAK": 2.014}, {"member": "6.25% of the In sites (1.9×10²¹ cm⁻³)", "note": "It takes the site In 24d, beside 6 O. Another site or form lies close, and the other methods might prefer it. ", "HSE06": 2.793, "r²SCAN": 1.858, "TASK": 2.886, "LAK": 2.12}], "agreement": {"margin": 0.01, "all methods": {"on_each_member's_sign": {"agree": 3, "disagree": 0}, "on_each_pair's_order": {"agree": 3, "disagree": 0}}, "TASK against r²SCAN": {"on_each_member's_sign": {"agree": 3, "disagree": 0}, "on_each_pair's_order": {"agree": 3, "disagree": 0}, "mean_difference": 1.02, "mean_absolute_difference_as_percent_of_the_mean_size": 57.9, "mean_absolute_difference_in_changes_between_members_as_percent_of_their_mean_size": 5.7}, "LAK against r²SCAN": {"on_each_member's_sign": {"agree": 3, "disagree": 0}, "on_each_pair's_order": {"agree": 3, "disagree": 0}, "mean_difference": 0.265, "mean_absolute_difference_as_percent_of_the_mean_size": 15.0, "mean_absolute_difference_in_changes_between_members_as_percent_of_their_mean_size": 4.4}, "HSE06 against r²SCAN": {"on_each_member's_sign": {"agree": 2, "disagree": 0}, "on_each_pair's_order": {"agree": 1, "disagree": 0}, "mean_difference": 0.936, "mean_absolute_difference_as_percent_of_the_mean_size": 51.9, "mean_absolute_difference_in_changes_between_members_as_percent_of_their_mean_size": 1.9}}}, {"quantity": "the change in the gap between the host's band edges, at the undoped lattice, in eV", "methods_and_checks": ["Plane-wave PAW calculations in VASP 6.6.1 (our patched build) of ordered supercells with the undoped lattice, on r²SCAN's structures (with rVV10 in a layered host), with no spin–orbit coupling. Our own script unfolds their bands onto the host's. None of these functionals has the carriers' dynamical screening, which narrows a real doped crystal's gap, and only the hybrid has part of their exchange. The gap's narrowing by carriers missed our check: for Si in β-Ga₂O₃ and Zn in GaAs, HSE06 gave only about 12% of that inferred from measurements, and the meta-GGAs about 5%. For 11 isovalent dopants in tetrahedral hosts and In₂O₃, HSE06's change of gap, with the lattice free, always had the measured sign, and a median error of 0.02 eV, or 18% (15 to 34% in the meta-GGAs). It missed our check on the differences between one host's dopants. The array's shape matters. For 147 dopants in two shapes of cell, scaled to one concentration, r²SCAN's change of gap differed by a median of 0.012 eV (28% of it), and for one in ten by over 0.04 eV, or more than its own size. The edges are the host's own, at 0.19 of the way from Γ to H and at Γ, and each is the mean of any states that the dopant splits, at one k-point of the cell. Its own states, a split-off one or another valley may lie further into the gap."], "members": [{"member": "1.56% of the In sites (4.8×10²⁰ cm⁻³)", "note": "It takes the site In 24d, beside 6 O. Another site or form lies close, and the other methods might prefer it. ", "r²SCAN": 0.057, "TASK": 0.056, "LAK": 0.055}, {"member": "3.12% of the In sites (9.5×10²⁰ cm⁻³)", "note": "It takes the site In 24d, beside 6 O. Another site or form lies close, and the other methods might prefer it. ", "HSE06": 0.111, "r²SCAN": 0.114, "TASK": 0.113, "LAK": 0.111}, {"member": "6.25% of the In sites (1.9×10²¹ cm⁻³)", "note": "It takes the site In 24d, beside 6 O. Another site or form lies close, and the other methods might prefer it. ", "HSE06": 0.232, "r²SCAN": 0.237, "TASK": 0.245, "LAK": 0.231}], "agreement": {"margin": 0.01, "all methods": {"on_each_member's_sign": {"agree": 3, "disagree": 0}, "on_each_pair's_order": {"agree": 3, "disagree": 0}}, "TASK against r²SCAN": {"on_each_member's_sign": {"agree": 3, "disagree": 0}, "on_each_pair's_order": {"agree": 3, "disagree": 0}, "mean_difference": 0.002, "mean_absolute_difference_as_percent_of_the_mean_size": 2.5, "mean_absolute_difference_in_changes_between_members_as_percent_of_their_mean_size": 5.0}, "LAK against r²SCAN": {"on_each_member's_sign": {"agree": 3, "disagree": 0}, "on_each_pair's_order": {"agree": 3, "disagree": 0}, "mean_difference": -0.00367, "mean_absolute_difference_as_percent_of_the_mean_size": 2.7, "mean_absolute_difference_in_changes_between_members_as_percent_of_their_mean_size": 2.2}, "HSE06 against r²SCAN": {"on_each_member's_sign": {"agree": 2, "disagree": 0}, "on_each_pair's_order": {"agree": 1, "disagree": 0}, "mean_difference": -0.004, "mean_absolute_difference_as_percent_of_the_mean_size": 2.3, "mean_absolute_difference_in_changes_between_members_as_percent_of_their_mean_size": 1.6}}}, {"quantity": "the change in the gap once the lattice is free, in eV", "methods_and_checks": ["Plane-wave PAW calculations in VASP 6.6.1 (our patched build) of ordered supercells with the undoped lattice, on r²SCAN's structures (with rVV10 in a layered host), with no spin–orbit coupling. Our own script unfolds their bands onto the host's. None of these functionals has the carriers' dynamical screening, which narrows a real doped crystal's gap, and only the hybrid has part of their exchange. The gap's narrowing by carriers missed our check: for Si in β-Ga₂O₃ and Zn in GaAs, HSE06 gave only about 12% of that inferred from measurements, and the meta-GGAs about 5%. For 11 isovalent dopants in tetrahedral hosts and In₂O₃, HSE06's change of gap, with the lattice free, always had the measured sign, and a median error of 0.02 eV, or 18% (15 to 34% in the meta-GGAs). It missed our check on the differences between one host's dopants. The array's shape matters. For 147 dopants in two shapes of cell, scaled to one concentration, r²SCAN's change of gap differed by a median of 0.012 eV (28% of it), and for one in ten by over 0.04 eV, or more than its own size. The edges are the host's own, at 0.19 of the way from Γ to H and at Γ, and each is the mean of any states that the dopant splits, at one k-point of the cell. Its own states, a split-off one or another valley may lie further into the gap. To that is added the undoped host's change of gap, in r²SCAN, under the strain that would free the doped cell."], "members": [{"member": "1.56% of the In sites (4.8×10²⁰ cm⁻³)", "note": "It takes the site In 24d, beside 6 O. Another site or form lies close, and the other methods might prefer it. ", "r²SCAN": 0.044, "TASK": 0.044, "LAK": 0.042}, {"member": "3.12% of the In sites (9.5×10²⁰ cm⁻³)", "note": "It takes the site In 24d, beside 6 O. Another site or form lies close, and the other methods might prefer it. ", "HSE06": 0.085, "r²SCAN": 0.088, "TASK": 0.088, "LAK": 0.085}, {"member": "6.25% of the In sites (1.9×10²¹ cm⁻³)", "note": "It takes the site In 24d, beside 6 O. Another site or form lies close, and the other methods might prefer it. ", "HSE06": 0.181, "r²SCAN": 0.186, "TASK": 0.194, "LAK": 0.18}], "agreement": {"margin": 0.01, "all methods": {"on_each_member's_sign": {"agree": 3, "disagree": 0}, "on_each_pair's_order": {"agree": 3, "disagree": 0}}, "TASK against r²SCAN": {"on_each_member's_sign": {"agree": 3, "disagree": 0}, "on_each_pair's_order": {"agree": 3, "disagree": 0}, "mean_difference": 0.00267, "mean_absolute_difference_as_percent_of_the_mean_size": 2.5, "mean_absolute_difference_in_changes_between_members_as_percent_of_their_mean_size": 5.6}, "LAK against r²SCAN": {"on_each_member's_sign": {"agree": 3, "disagree": 0}, "on_each_pair's_order": {"agree": 3, "disagree": 0}, "mean_difference": -0.00367, "mean_absolute_difference_as_percent_of_the_mean_size": 3.5, "mean_absolute_difference_in_changes_between_members_as_percent_of_their_mean_size": 2.8}, "HSE06 against r²SCAN": {"on_each_member's_sign": {"agree": 2, "disagree": 0}, "on_each_pair's_order": {"agree": 1, "disagree": 0}, "mean_difference": -0.004, "mean_absolute_difference_as_percent_of_the_mean_size": 2.9, "mean_absolute_difference_in_changes_between_members_as_percent_of_their_mean_size": 2.0}}}, {"quantity": "the lattice's mean linear strain over the dopants' density, in Å³", "methods_and_checks": ["r²SCAN in VASP 6.6.1 (our patched build): the stress of an ordered supercell, relaxed at the undoped lattice, over the host's stiffness. Against measured lattices, for 17 dopants in Si, Ge, diamond, GaAs, GaSb and two oxides, the median error in the strain over the dopants' density was 0.25 Å³, or 9%, with every sign right, which passed our check. In those oxides, Nb's in SrTiO₃ was 1% too large, and Sn's in In₂O₃ 37% too small. It has no layered host."], "members": [{"member": "1.56% of the In sites (4.8×10²⁰ cm⁻³)", "note": "It takes the site In 24d, beside 6 O. Another site or form lies close, and the other methods might prefer it. ", "r²SCAN": 1.57}, {"member": "3.12% of the In sites (9.5×10²⁰ cm⁻³)", "note": "It takes the site In 24d, beside 6 O. Another site or form lies close, and the other methods might prefer it. ", "r²SCAN": 1.57}, {"member": "6.25% of the In sites (1.9×10²¹ cm⁻³)", "note": "It takes the site In 24d, beside 6 O. Another site or form lies close, and the other methods might prefer it. ", "r²SCAN": 1.55}]}]}